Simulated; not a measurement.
{"formula": "Sc2Zn2Ga", "space_group": "C2/m", "property": "magnetic ground state among collinear orders", "method": {"name": "r²SCAN", "program": "dft", "known_error": "On metals with no moment on V to Ni or in an f shell in our tests, it told rightly whether a magnet has a net moment or is an antiferromagnet in 4 of 7, gave moments to 7 of 18 that have no magnetic order, and made weak magnets' moments several times too large. Its competing phases and elements may have used any of our builds. Put on one zero, their energies agreed within 0.13 meV per atom in nine of ten, but about one magnetic run in fifty ended in another state."}, "notes": ["The moments are spins alone, and a site's is that within a sphere whose radius is about 0.4 of its atom's shortest bond.", "A label such as Sc1 counts that element's sites, in the structure's order.", "The polarisation is averaged over about 0.1 eV."], "caution": "Some of these results are doubtful; see the notes after them.", "values": {"magnetic_order": "ferromagnetic", "kind_of_order_is_decided_in_this_method": false, "net_moment_μB_per_formula_unit": 0.18, "magnetisation_T": 0.023, "site_moments_μB": {"Sc1": 0.04, "Sc2": 0.05}, "spin_polarisation_at_fermi_level_percent": 7}, "structure": {"cell": {"a": 10.072, "b": 4.152, "c": 9.742, "beta": 116.05}, "sites": [["Sc", "4i", 0.0158, 0, 0.3326], ["Sc", "4i", 0.1834, 0, 0.0956], ["Zn", "4i", 0.3621, 0, 0.4371], ["Zn", "4i", 0.4731, 0, 0.1149], ["Ga", "4i", 0.2756, 0, 0.6689]], "relaxed_in": "r²SCAN", "starting_structure": "a calculated one from the Alexandria database"}, "ground_state": {"method": "r²SCAN", "program": "dft", "energy_above_hull_meV_per_atom": 76}, "notes_on_the_results": {"notes": ["The magnetic order is undecided, since the lowest states are too close to rank with confidence. The values are for one of them. DFT often gives a metal weak moments that the real one lacks, so this one's may not be real.", "This is the lowest state found from seven collinear starts. With the two compared states relaxed and with the full k-points, the best other state, which has no moments, lies 0.2 meV per Sc higher."]}}